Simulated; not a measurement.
{"formula": "Pd9InAl2", "space_group": "P4/mmm", "property": "orbital make-up of the electronic states", "method": {"name": "r²SCAN, with Löwdin's projections of the states", "program": "our DFT code", "known_error": "In our tests on 61 crystals, our DFT code and VASP agreed within 0.05 eV on a centre and 1 point on a share nine times in ten, but another choice of orbitals often changes a share by 10 to 60% of itself, and typically moves a centre by 0.1 eV, or by 0.3 for an early metal's d and 0.7 for a metal's p."}, "notes": ["Our DFT code projects the states on free atoms' orbitals, made orthogonal by Löwdin's method, and our own script averages over energy, so counts and shares are approximate.", "A shell's centre is the mean energy of the middle 80% of its filled states, over all its element's atoms, and its marks are the means around their 10% and 90% points. Its count includes its share of the bonds, so a formally empty shell has one too.", "Energies are from the Fermi level, and states are counted down to −12 eV, or −17 for In 5s, In 5p and Al 3p. A shell may have gaps between its marks, so its centre is a mean and needn't be a level. Weight in a distant band can pull a mark far out, and the centre too.", "Densities of states are of both spins, and are converged to about 5%, except beside narrow peaks and in dips. Those at the Fermi level are averaged over about 0.1 eV, so beside a steep edge they take in its tail.", "The rest of the states lies in shells that aren't named, such as most elements' outer s, or in no orbital, as between the atoms. Most metals' empty p shells aren't projected on, so their neighbours' counts and shares take in part of that weight.", "These states are calculated without spin–orbit coupling, which would split In 5p."], "values": {"filled_shells": {"Pd 4d": {"electrons_per_atom": 9.3, "centre_eV": -2.73, "lower_mark_eV": -4.7, "upper_mark_eV": -0.8}, "In 5s": {"electrons_per_atom": 1.1, "centre_eV": -5.89, "lower_mark_eV": -7.9, "upper_mark_eV": -0.6}, "In 5p": {"electrons_per_atom": 1.9, "centre_eV": -3.65, "lower_mark_eV": -5.9, "upper_mark_eV": -1.2}, "Al 3p": {"electrons_per_atom": 1.9, "centre_eV": -3.9, "lower_mark_eV": -5.8, "upper_mark_eV": -1.3}}, "states_at_the_fermi_level_per_eV_per_atom": 0.73, "mean_states_per_eV_per_atom_in_ranges_from_the_fermi_level": {"−1.5 to 0 eV": 1.17, "−0.3 to 0 eV": 0.94, "0 to 0.3 eV": 0.51, "0 to 1.5 eV": 0.24}, "shares_at_the_fermi_level_percent": {"Pd 4d": 78, "Al 3p": 3, "In 5s": 2, "In 5p": 2, "the rest": 16}, "states_at_the_fermi_level_per_eV_per_atom_of_its_element": {"Pd 4d": 0.76, "In 5s": 0.16, "In 5p": 0.15, "Al 3p": 0.13}}, "structure": {"cell": {"a": 3.923, "c": 11.699}, "sites": [["Pd", "1a", 0, 0, 0], ["Pd", "2e", 0, 0.5, 0.5], ["Pd", "2g", 0, 0, 0.3387], ["Pd", "4i", 0, 0.5, 0.1772], ["In", "1c", 0.5, 0.5, 0], ["Al", "2h", 0.5, 0.5, 0.3367]], "relaxed_in": "r²SCAN", "starting_structure": "a calculated one from the Alexandria database"}, "ground_state": {"method": "r²SCAN", "program": "our DFT code", "energy_above_hull_meV_per_atom": 45, "magnetic_order": "none"}, "notes_on_the_results": {"notes": ["Within 1.5 eV of the Fermi level the density of states, per eV and atom and averaged over about 0.1 eV, is highest (1.98) at the lower end of that range. Within 1.5 eV of the Fermi level it is lowest (0.14) at +1.20 eV."]}, "run_times": {"this_property": ["Our DFT code, r²SCAN single point with density of states (12 atoms, 243 k-points, 1,734-point k-mesh for the density of states): 28 s on 16 vCPUs (AMD EPYC)."]}}